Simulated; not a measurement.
{"property": "capture of carriers at a defect's level", "host": "monoclinic HfO₂", "formula": "HfO2", "space_group": "P2_1/c", "defect": "In on a site of Hf next to Si on a site of Hf", "symbol": "In_Hf–Si_Hf", "level": "(-2/-3)", "series": ["Capture at the levels of In_Hf–Si_Hf in monoclinic HfO₂", "Capture at the (-2/-3) level of In_Hf in monoclinic HfO₂, alone and with a neighbouring defect", "Capture at the (-2/-3) level of Si_Hf in monoclinic HfO₂, alone and with a neighbouring defect"], "method": "Every value is calculated by DFT, and not measured, in our plane-wave PAW DFT code. Each is under its method's name: the screened hybrid HSE06; DD-r²SCAN, which is r²SCAN with a share of 1/ε∞ = 0.22 of unscreened exact exchange; the middle-range hybrid HISS; or plain r²SCAN, whose gap is too narrow. The cell has 144 sites, on r²SCAN's lattice, with one mean-value k-point and smooth cutoffs centred on 510 eV (HSE06 and HISS) and 540 eV (DD-r²SCAN and r²SCAN). Each charge's start came from a search of many sites, shapes and spins in r²SCAN and HSE06, on an earlier build. HSE06 relaxed those starts. To find two states that a downhill path joins, one charge's structure is then given the other charge and relaxed. Each method relaxed both states at those spins, and followed each along the line through the minima, with closed shells kept unpolarised. Lower electronic states were searched for at both minima's structures, and not at the other points. The points take a looser SCF tolerance than the default, which moved a test's energy by under 0.2 meV. Where the carrier leaves its orbital on the defect, the difference of the two curves is extended as a straight line. Levels have Kumagai and Oba's correction (Phys. Rev. B 89, 195205), and count from that method's own band edges. The ions beyond the cell are added, as a second vibration that a point charge displaces, to the relaxation energies, Huang–Rhys factors, light, barriers and cross-sections. Cross-sections follow Alkauskas, Yan and Van de Walle (Phys. Rev. B 90, 075202), on each method's anharmonic curves. All take HSE06's electron–phonon coupling with the bands within 26 meV of the edge, uncorrected for the cell's charge, and a point charge's Sommerfeld factor at HSE06's harmonic mean mass. That analysis is by our own code. There is no spin–orbit coupling, dispersion term, vibrational entropy or narrowing of the gap by vibrations.", "lab_check": {"result": "This kind missed most of the marks that were set before it was compared with measurements. Only its levels passed. The figures are HSE06's, mostly for Si, Ge and GaN, and no gate oxide or silicon nitride was checked.", "levels": "Passed in HSE06 and DD-r²SCAN, and missed in the other two. 55 of 57 were found, and missed by 0.13 eV on average (10% of the gap), and by up to 0.67. DD-r²SCAN's missed by 0.13, HISS's by 0.18 and r²SCAN's by 0.28. Differences within a host missed by 0.14 eV, which is 90% of their mean size, though those over 0.2 eV had the right sign in 93% of pairs. The only three in oxides (Ga₂O₃ and ZnO) were all about 0.4 eV too shallow (34 to 71% of their depth). HSE06's gaps of GaN and AlN are 8% too narrow, and the other hybrids' 5 to 16% too wide. Oxides' gaps may be further off.", "relaxation_energies": "Missed. 20 were too large by 0.17 eV on average (53% of the measured mean), as an offset and not a factor, and the other hybrids' were larger still. In GaN about 0.07 eV of that comes from how the measured ones are defined. Changes within a host were good to 28%, and those over 0.1 eV had the right sign in 96% of pairs. Ten phonon energies were 37% too low, largely as they leave out the ions beyond the cell.", "light": "Missed. All 16 energies were too low, by 0.45 eV on average (17%; DD-r²SCAN's missed by 12% and HISS's by 11%) and by up to 1.3 in ZnO, though changes over 0.2 eV within a host all had the right sign. Ten widths in GaN were within 11% on average, but their order was unreliable.", "cross_sections": "Missed badly. 30 of 44 got a value. The 16 that release under three times their relaxation energy were off by a median factor of 10, and by up to 10⁵. The other 14 were off by a median factor of about 6,000, and by up to 10¹⁰ or more, nearly all too low, as were all 7 at attractive centres.", "barriers": "Missed. The cross-sections' own had a value for only 11, which missed by 0.02 eV on average, or as much as their size. Of the 16 classical barriers on the curves, 8 were under 0.1 eV, and the rest were 0.12 to 2.3 eV. So a high barrier or a small cross-section here doesn't show that the real capture is slow."}, "known_error": "A random sample, of 69 levels of 25 defects, was repeated in HSE06 in a cell about twice as large, at one k-point. In gaps over 2 eV the levels moved by 0.3% of the gap on average, the relaxation energies by 1.5% of their mean and the barriers by 5% of theirs. In narrower gaps those were 1.3%, 7% and 27%, the last mostly in a few cases. Cross-sections typically moved under twofold, but at worst by over 10⁵ (in Ge). By the later, fuller set of those repeats, about one in nine distances between the minima, and one in seven Huang–Rhys factors, moved by 10% or more. Searching 26 crossings in all coordinates changed their barriers by about 20% of their mean, and lowered 5 by over 0.1 eV. In a small cell, VASP's HSE06 repeated 172 sums of the two relaxation energies to 0.3% of their mean in the wider gaps, and to 0.5% in the narrower. In one more it ended in another electronic state, and was 55% higher. A barrier that rests on an extended curve is rough. Searching 61 defects again, with three times the random moves, found a lower state at 7 of their 183 stable charges (4%).", "definitions": "Q is the mass-weighted distance along the straight line from the higher charge's minimum (x = 0) to the lower's (x = 1). A charge's relaxation energy is its energy at the other's structure above its own minimum. Its phonon energy is from the cell's curvature along Q about that minimum, and its Huang–Rhys factor counts the phonons in its relaxation. A barrier on the curves is the least classical energy at which the two states meet, with the carrier at its band's edge. Tunnelling or a crossing off the line can make a real activation energy far lower, and a repulsive centre's field adds to it. Marcus's is (released − λ)²/4λ, for the mean relaxation energy λ, where the two are within twofold. A capture is inverted if it releases more than the final charge's relaxation energy. Light's energies are vertical ones, between the level and that band's edge. They're given where they lie in the gap and both charges keep the carrier on the defect, and don't show that it glows. A width is at half height, for a Gaussian. It takes one vibration along the line for all those in the cell, and so is narrower than they would give wherever soft and stiff ones both take part. A cross-section is for direct capture by many phonons alone, into one final structure, and is the coefficient over √(3kT/m), with the density-of-states mass. It leaves out capture through excited or hydrogen-like states, other vibrations, Auger capture and light, so a real one can be far larger. The carrier is taken to be in its band, though many oxides trap holes by themselves. A host's atom between the sites, with an empty site beside it, has sometimes just swung aside by about 1 Å, with its bonds whole. A small v is a vacancy.", "notes_with_values_in_HSE06_unless_they_name_another_method": ["In this host HSE06 traps a hole with no defect, about 0.11 eV from its band's edge. So a defect binds one only by as much as its level is deeper than that.", "Some of these results are doubtful; see the notes after them."], "band_gap_eV": {"HSE06": 5.72, "DD-r²SCAN": 6.58, "HISS": 6.58, "r²SCAN": 4.59}, "level_above_valence_band_eV": {"HSE06": 5.28, "DD-r²SCAN": 5.95, "HISS": 6.14, "r²SCAN": 4.58}, "distance_between_the_minima_u½Å": {"HSE06": 1.82, "DD-r²SCAN": 1.85, "HISS": 1.88, "r²SCAN": 1.71}, "longest_move_of_an_atom_Å": {"HSE06": 0.12, "DD-r²SCAN": 0.13, "HISS": 0.13, "r²SCAN": 0.12}, "part_of_each_relaxation_energy_from_ions_beyond_the_cell_eV": 0.28, "states": [{"charge": -2, "net_spin_μB": 1, "structure_in_HSE06": "One In lies on a 7-fold site of Hf, with 7 O at 2.09 to 2.32 Å. One Si lies 0.62 Å from a 7-fold site of Hf, with 3 O at 1.65 to 1.68 Å. Those two atoms are 2.89 Å apart.", "relaxation_energy_eV": {"HSE06": 1.18, "DD-r²SCAN": 1.23, "HISS": 1.32, "r²SCAN": 1.03}, "phonon_energy_meV": {"HSE06": 48, "DD-r²SCAN": 49, "HISS": 50, "r²SCAN": 47}, "Huang_Rhys_factor": {"HSE06": 22.0, "DD-r²SCAN": 23.0, "HISS": 24.0, "r²SCAN": 19.0}}, {"charge": -3, "net_spin_μB": 0, "structure_in_HSE06": "One In lies on a 7-fold site of Hf, with 7 O at 2.11 to 2.33 Å. One Si lies 0.50 Å from a 7-fold site of Hf, with 3 O at 1.75 to 1.78 Å. Those two atoms are 2.96 Å apart.", "relaxation_energy_eV": {"HSE06": 0.96, "DD-r²SCAN": 1.01, "HISS": 1.11, "r²SCAN": 0.77}, "phonon_energy_meV": {"HSE06": 43, "DD-r²SCAN": 44, "HISS": 46, "r²SCAN": 40}, "Huang_Rhys_factor": {"HSE06": 19.0, "DD-r²SCAN": 20.0, "HISS": 21.0, "r²SCAN": 16.0}}], "electron_capture": {"reaction": "In_Hf–Si_Hf(-2) + e⁻ → In_Hf–Si_Hf(-3)", "centre": "repulsive", "energy_released_eV": {"HSE06": 0.44, "DD-r²SCAN": 0.63, "HISS": 0.43, "r²SCAN": 0.0}, "barrier_on_the_curves_eV": {"HSE06": 0.09, "DD-r²SCAN": 0.05}, "Marcus's_barrier_eV": {"HSE06": 0.09, "DD-r²SCAN": 0.05, "HISS": 0.13, "r²SCAN": 0.22}, "absorbed_light_that_frees_the_carrier_eV": {"HSE06": 1.62, "DD-r²SCAN": 1.86, "HISS": 1.75, "r²SCAN": 1.03}, "direct_multiphonon_cross_section_at_300_K_cm²": {"HSE06": 1.6e-19, "DD-r²SCAN": 7.2e-19, "HISS": 4.2e-20, "r²SCAN": 5.7e-22}, "its_range_among_the_hybrids_in_decades": 1.2, "in_HSE06": {"coupling_eV_per_u½Å": 0.048, "coupling_taken_at": "In_Hf–Si_Hf(-3)", "Sommerfeld_factor_at_300_K": 0.00016, "coefficient_at_300_K_cm³_per_s": 1.5e-12, "cross_section_cm²": {"150 K": 6.4e-21, "450 K": 8.9e-19}, "its_activation_energy_near_300_K_eV": 0.12}}, "hole_capture": {"reaction": "In_Hf–Si_Hf(-3) + h⁺ → In_Hf–Si_Hf(-2)", "centre": "attractive", "energy_released_eV": {"HSE06": 5.28, "DD-r²SCAN": 5.95, "HISS": 6.14, "r²SCAN": 4.58}, "barrier_on_the_curves_eV": {"HSE06": "over 2.5", "DD-r²SCAN": "over 2.5", "HISS": "over 2.5", "r²SCAN": "over 2.5"}, "Marcus's_barrier_eV": {"HSE06": "over 2.5", "DD-r²SCAN": "over 2.5", "HISS": "over 2.5", "r²SCAN": "over 2.5"}, "emitted_light_eV": {"HSE06": 4.1, "DD-r²SCAN": 4.72, "HISS": 4.83, "r²SCAN": 3.55}, "its_width_at_0_K_eV": {"HSE06": 0.61, "DD-r²SCAN": 0.63, "HISS": 0.65, "r²SCAN": 0.58}, "doubts_on_the_cross_section": "In HSE06 the capture releases over three times its relaxation energy, where one vibration gives far too little, and other routes usually take over. An attractive centre often captures much faster through its hydrogen-like states.", "direct_multiphonon_cross_section_at_300_K_cm²": {"HSE06": "under 1e-24", "DD-r²SCAN": "under 1e-24", "HISS": "under 1e-24", "r²SCAN": "under 1e-24"}, "in_HSE06": {"coupling_eV_per_u½Å": 0.0052, "coupling_taken_at": "In_Hf–Si_Hf(-2)", "Sommerfeld_factor_at_300_K": 45.0}}, "agreement_between_methods": {"the_level_lies": {"in the gap's upper half": "HSE06, DD-r²SCAN, HISS and r²SCAN"}, "the_lower_barrier_on_the_curves_is": {"the electron's": "HSE06, DD-r²SCAN, HISS and r²SCAN"}, "the_electron's_capture_is": {"not inverted": "HSE06, DD-r²SCAN, HISS and r²SCAN"}, "the_hole's_capture_is": {"inverted": "HSE06, DD-r²SCAN, HISS and r²SCAN"}, "range_of_λ_among_the_hybrids_as_percent_of_its_mean": 13}, "atoms_in_HSE06": {"orbital_that_takes_the_carrier": "By Löwdin's projections at x = 0.5 and one k-point, which can make like atoms differ, it has 61% on Si1 (mostly s), and 3% on the half of the atoms that is furthest from the defect.", "bonds_and_near_distances_that_change_most_Å_from_-2_to_-3": ["O2–Si1 1.669 → 1.772", "O3–Si1 1.678 → 1.777", "O1–Si1 1.650 → 1.749", "O1–In1 2.252 → 2.176", "Hf1–O2 2.109 → 2.042", "O6–In1 2.221 → 2.273"], "columns": "atom | place at x = 0, in Å from the defect's middle | move to x = 1, in Å | moments at x = 0 and 1, in μB | Bader charges likewise", "nearest_atoms": ["In1 | -0.96 0.29 -1.04 | 0.03 -0.02 0.03 | 0.01 0.00 | 2.04 2.02", "Si1 | 0.96 -0.29 1.04 | 0.10 0.03 0.06 | 0.56 0.00 | 2.52 1.86", "O1 | -0.22 0.86 1.01 | -0.10 -0.06 -0.01 | 0.05 0.00 | -1.53 -1.50", "O2 | 0.34 -1.57 1.91 | -0.04 -0.05 0.02 | 0.06 0.00 | -1.55 -1.51", "O3 | 0.81 -0.84 -0.54 | -0.02 -0.05 0.00 | 0.05 0.00 | -1.52 -1.49", "O4 | 0.26 1.85 -1.72 | 0.01 0.00 0.00 | 0.00 0.00 | -1.35 -1.35", "O5 | -1.62 -1.18 -2.43 | -0.01 0.00 0.00 | 0.00 0.00 | -1.38 -1.39", "O6 | -2.52 1.45 0.03 | -0.05 0.00 -0.01 | 0.00 0.00 | -1.40 -1.40", "O7 | -2.12 1.41 -2.69 | 0.01 0.00 0.00 | 0.00 0.00 | -1.40 -1.40", "O8 | -2.06 -1.30 0.23 | -0.04 -0.02 0.00 | 0.00 0.00 | -1.39 -1.39", "O9 | 3.29 -1.37 0.06 | 0.09 -0.05 -0.06 | 0.03 0.00 | -1.38 -1.38", "O10 | 2.25 1.45 2.73 | 0.07 0.07 0.08 | 0.04 0.00 | -1.36 -1.35", "O11 | 2.73 1.53 -0.07 | 0.07 0.06 -0.04 | 0.03 0.00 | -1.37 -1.36", "Hf1 | -1.40 -2.74 1.62 | 0.01 0.01 0.00 | 0.01 0.00 | 2.76 2.74"]}, "curves_in_HSE06": {"columns": "x | Q in u½Å | the cell's energy in eV above its own minimum, of In_Hf–Si_Hf(-2) | of In_Hf–Si_Hf(-3). Brackets mark a point that the curve leaves out, as one charge's electrons are changing their state there or before it, and a dash one that wasn't obtained.", "points": ["-1.74 | -3.17 | 2.514 | –", "-1.24 | -2.27 | 1.378 | (2.621)", "-0.81 | -1.47 | 0.595 | (1.871)", "-0.39 | -0.71 | 0.141 | 1.212", "0.00 | 0.00 | 0.000 | 0.674", "0.25 | 0.46 | 0.057 | 0.393", "0.50 | 0.91 | 0.228 | 0.180", "0.75 | 1.37 | 0.509 | 0.046", "1.00 | 1.82 | 0.894 | 0.000", "1.44 | 2.62 | 1.806 | 0.145", "1.89 | 3.44 | 3.025 | 0.599", "2.36 | 4.30 | 4.565 | 1.392", "2.87 | 5.24 | 6.468 | 2.586"]}, "host_crystal": {"primitive_cell_Å": ["5.1136 0.0000 -0.0068", "0.0000 5.1816 0.0000", "-0.8647 0.0000 5.2237"], "supercell_matrix": [[-1, 2, -1], [1, 2, 1], [2, -1, -1]], "nearest_image_Å": 12.4, "means_over_directions_in_r²SCAN": {"optical_permittivity": 4.55, "static_permittivity": 17.6, "mean_longitudinal_optical_phonon_meV": 83}, "masses_of_one_band_and_valley_in_HSE06": {"electron": {"density_of_states": 1.6, "harmonic_mean": 1.3}, "hole": {"density_of_states": 3.1, "harmonic_mean": 2.7}}}, "notes_on_the_results": {"notes_with_values_in_HSE06_unless_they_name_another_method": ["In the search for starts this pair at -3 lay above its separated parts at every Fermi level, so there it isn't bound, and would last only while they can't move."]}, "run_times": ["HSE06 relaxation and search for lower electronic states in our DFT code, 3 runs (144 atoms): 37 to 51 s each on one H100.", "HSE06 in our DFT code: both charges' relaxations, the points of both curves, and the searches for lower electronic states (144 atoms): 240 s on one H100.", "HSE06 relaxation of the perfect supercell, and band edges in the primitive cell, in our DFT code (144 atoms): 19 s on one H200.", "HSE06 electron–phonon couplings with the band edges in our DFT code (144 atoms): 152 s on one H100.", "DD-r²SCAN in our DFT code: both charges' relaxations, the points of both curves, and the searches for lower electronic states (144 atoms): 280 s on one H100.", "DD-r²SCAN relaxation of the perfect supercell, and band edges in the primitive cell, in our DFT code (144 atoms): 17 s on one H200.", "HISS in our DFT code: both charges' relaxations, the points of both curves, and the searches for lower electronic states (144 atoms): 348 s on one H100.", "HISS relaxation of the perfect supercell, and band edges in the primitive cell, in our DFT code (144 atoms): 49 s on one H200.", "r²SCAN in our DFT code: both charges' relaxations, the points of both curves, and the searches for lower electronic states (144 atoms): 1,359 s on 32 vCPUs (Intel Xeon 6975P-C).", "r²SCAN relaxation of the perfect supercell, and band edges in the primitive cell, in our DFT code (144 atoms): 20 s on 32 vCPUs (AMD EPYC)."]}